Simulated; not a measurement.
{"formula": "BaMg12", "space_group": "I4/mmm", "property": "Bader charges", "method": {"name": "r²SCAN, with Bader's analysis of the density", "program": "our DFT code", "known_error": "In our tests on over 100 crystals, our DFT code's and VASP's mean charges of an element differed by 0.01 e in the median, and by about 0.3 e at most, in perchlorates, where our DFT code's match a calculation with all the electrons."}, "notes": ["A Bader charge is not an oxidation state: in a salt it's usually smaller, and in an alloy it also counts how the atoms share the space.", "Our own script averages the atoms' charges, and gives any maximum of the density on a bond between two like atoms of a non-metal or metalloid to those atoms.", "Electrons between the atoms, as in an electride, count as an atom's unless the density has a maximum there."], "caution": "Some of these results are doubtful; see the notes after them.", "values": {"mean_charges_e": {"Ba": 1.03, "Mg": null}, "mean_basin_volumes_Å3": {"Ba": 31.4, "Mg": 20.5}, "electrons_outside_the_atoms_per_formula_unit": null}, "structure": {"cell": {"a": 10.571, "c": 5.941}, "sites": [["Ba", "2a", 0, 0, 0], ["Mg", "8f", 0.25, 0.25, 0.25], ["Mg", "8i", 0.3567, 0, 0], ["Mg", "8j", 0.2773, 0.5, 0]], "relaxed_in": "r²SCAN", "starting_structure": "a calculated one from the Open Quantum Materials Database"}, "ground_state": {"method": "r²SCAN", "program": "our DFT code", "energy_above_hull_meV_per_atom": 10, "magnetic_order": "none"}, "notes_on_the_results": {"notes": ["The density has maxima away from the nuclei, whose 5.31 electrons per formula unit belong to no atom.", "Some are so faint that a small change of the density could remove them. Mg has +0.36 e with them and about −0.09 without, so its charge is not settled.", "The basins leave out 17% of the cell, where the density is under 0.001 electrons per bohr³ or belongs to no atom."]}, "run_times": {"this_property": ["Our DFT code, r²SCAN single point with Bader charges (13 atoms, 320 k-points): 64 s on 4 vCPUs (AMD EPYC)."]}}